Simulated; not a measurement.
{"formula": "CaTi2O4", "space_group": "Cmcm", "property": "a calculation that gave no result", "of": {"calculation": "the electrons' response", "settings": {"functional": "hse06"}}, "method": {"name": "the electrons' response in HSE06, for the crystal as relaxed in r²SCAN+U (U = 1.4 eV on Ti)", "program": "dft"}, "notes": ["The remaining notes are on the crystal's structure and ground state.", "r²SCAN+U can choose the wrong magnetic order, or give one to a crystal that really has none.", "A U can give moments to a compound with one d electron that really has none, as it does the metal SrVO₃, and VO₂, whose ions really pair."], "caution": "The crystal's structure or ground state is in some doubt; see the notes after the results.", "structure": {"cell": {"a": 3.094, "b": 10.024, "c": 9.987}, "sites": [["Ca", "4c", 0, 0.1142, 0.25], ["Ti", "8f", 0, 0.368, 0.0678], ["O", "4a", 0, 0, 0], ["O", "4c", 0, 0.4408, 0.25], ["O", "8f", 0, 0.2722, 0.6072]], "relaxed_in": "r²SCAN+U (U = 1.4 eV on Ti)", "starting_structure": "a measured one from the Crystallography Open Database"}, "ground_state": {"method": "r²SCAN+U", "program": "dft", "energy_above_hull_meV_per_atom": 0, "magnetic_order": "antiferromagnetic"}, "notes_on_the_results": {"notes": ["The electrons, or their response, did not reach self-consistency.", "The remaining notes are on the crystal's structure and ground state.", "Only estimates put some other structures of this formula higher, so one may still be lower. They rest on stored DFT results in the DFT code's r²SCAN+U+rVV10, shifted by a fit to the scale of the DFT code's r²SCAN+U. Only the shift depends on structures that a learned potential relaxed.", "The lowest calculated mixture of competing phases rests on the fitted energy of Ti, with which that metal's compounds are usually off by 0.1 eV for each of its atoms, and seldom by over 0.3. Alloys and other metal-rich compounds of Ti are left out in r²SCAN+U, and one of them might lower the mixture."]}, "run_times": {"this_calculation": ["HSE06 single point (28 atoms, 40 k-points, spin-polarised): 13 min on 16 vCPUs (Intel Xeon).", "HSE06 DFPT permittivity and Born charges with their ground state, with its SCF unconverged, 2 runs (28 atoms, 40 k-points, spin-polarised): 89 s to 7.0 min each on 16 vCPUs (AMD EPYC).", "Together these used 5.8 vCPU-hours."]}}